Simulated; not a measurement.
{"formula": "Ca5Bi3F", "space_group": "I4/mcm", "property": "effective masses", "method": {"name": "r²SCAN+rVV10 without spin–orbit coupling or phonons, as the bare bands' conductivity masses, averaged over each edge's carriers at 300 K", "program": "The DFT code and BoltzTraP2 26.3.1", "known_error": "In our tests on two lead chalcogenides, of whose gaps spin–orbit coupling takes much, masses without it were about four times the measured ones or more."}, "notes": ["A carrier's mass is the harmonic mean over directions.", "The distance to the next band is the least at one k-point, among the states within 0.1 eV of the edge.", "A density-of-states mass gives the effective density of states at 300 K, and can lie under the conductivity mass where a band isn't parabolic.", "Spin–orbit coupling splits a degenerate valence top, and can make the holes' density-of-states mass lighter.", "The remaining notes are on the crystal's structure and ground state.", "Without spin–orbit coupling, the gap in r²SCAN+rVV10 of a compound of Pb, Bi or Po can be far wider than the real one, as it is in PbTe and Bi₂Te₃.", "With spin–orbit coupling a gap in r²SCAN+rVV10 is usually too narrow, so it needn't be nearer the real one than the gap without."], "caution": "Some of these results are doubtful; see the notes after them.", "structure": {"cell": {"a": 8.601, "c": 13.937}, "sites": [["Ca", "4c", 0, 0, 0], ["Ca", "16l", 0.1466, 0.6466, 0.1421], ["Bi", "4a", 0, 0, 0.25], ["Bi", "8h", 0.3429, 0.8429, 0], ["F", "4b", 0, 0.5, 0.25]], "relaxed_in": "r²SCAN+rVV10", "starting_structure": "a guess, made by putting other elements into another crystal's structure, and relaxing or resizing it with learned potentials"}, "values": {"electron_mass_mₑ": 0.19, "electron_masses_by_direction_mₑ": {"in the ab plane": 0.2, "along c": 0.17}, "electron_density_of_states_mass_mₑ": 0.16, "effective_density_of_conduction_states_at_300_K_per_cm3": 1.6e+18, "conduction_bottom_at": "Γ", "distance_to_the_next_conduction_band_eV": 0.31, "hole_mass_mₑ": 0.3, "hole_masses_by_direction_mₑ": {"in the ab plane": 0.22, "along c": 1.1}, "hole_density_of_states_mass_mₑ": 0.59, "effective_density_of_valence_states_at_300_K_per_cm3": 1.1e+19, "valence_top_at": "Γ", "distance_to_the_next_valence_band_eV": 0.0}, "ground_state": {"method": "r²SCAN+rVV10", "program": "dft", "energy_above_hull_meV_per_atom": 0, "magnetic_order": "none"}, "notes_on_the_results": {"notes": ["Spin–orbit coupling, which is left out, takes much of HSE06's gap, so the real masses may be far from these, and even several times lighter.", "Two bands meet at the valence top.", "With spin–orbit coupling HSE06 leaves little or no gap, so the real crystal may be a semimetal without these band edges."]}, "run_times": {"this_property": ["r²SCAN+rVV10 single point with band energies, 6 runs (18 atoms, 75 k-points): from 10 s (bands at 18 k-points) to 52 s (bands at 228 k-points) on 16 vCPUs (AMD EPYC), summing to 3.6 min.", "BoltzTraP2, band interpolation and Boltzmann transport (18 atoms, 4 bands, 480 irreducible k-points): 6 s on 4 vCPUs (Intel Xeon).", "Together these used 58 vCPU-minutes."]}}